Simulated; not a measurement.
{"formula": "SmMn7O12", "space_group": "Im-3", "property": "optical response and colour of a metal", "method": {"name": "r²SCAN+U (U = 1.7 eV on Mn)", "program": "our DFT code", "known_error": "In our tests on 21 metals, its reflectance near 633 nm missed the measured one by 4 percentage points in the median, but by 19 to 28 in copper, TiN and AuAl₂, and in an earlier test by 38 in VN."}, "notes": ["The spectrum is that of independent particles, without local fields or spin–orbit coupling. The free electrons' damping isn't calculated, but taken as 0.1 eV. The transitions between bands are smeared by 0.1 eV, and their lifetimes, which would smooth peaks and dips, are left out.", "A reflectance is a flat surface's at normal incidence, and the colour is that of its mirror reflection in daylight. They and ε are means over polarisations. The film is free-standing and has that mean ε, and the sunlight is AM1.5G. The sphere is far smaller than the wavelength, and a value for a range is a mean over photon energy. The dip is the lowest clear local minimum from 390 to 750 nm, and its place is only rough.", "These are the figures of the magnetic order that is given, and can change much with that order. The plasma energy and colour can be far off if the moments are false. The 4f electrons of Sm are held in the core, so every transition from or to them is missing.", "The lowest plasmon is taken as the first energy at which ε₁ rises through zero with an ε₂ under 2, or under 5 if that zero is sharp.", "The remaining notes are on the crystal's structure and ground state.", "Sm is calculated as trivalent, with its 4f electrons held in the core, so their moment and levels are left out. Its PAW file is pslibrary's, regenerated with an added f projector that was set by agreement with VASP.", "r²SCAN+U can choose the wrong magnetic order, or give one to a crystal that really has none."], "caution": "The crystal's structure or ground state is in some doubt; see the notes after the results.", "values": {"unscreened_plasma_energy_of_free_electrons_eV": 2.53, "lowest_plasmon_eV": null, "interband_onset_eV": null, "reflectance_percent": {"450 nm": 12, "550 nm": 11, "633 nm": 7, "650 nm": 11}, "permittivity_at_633_nm": {"ε1": 1.1, "ε2": 1.4}, "dip_in_reflectance": {"wavelength_nm": 620, "reflectance_percent": 6}, "interband_ε2": {"0.5 eV": 17, "0.75 eV": 14, "1 eV": 10, "1.25 eV": 5.4, "1.5 eV": 3.3, "2 eV": 1.2, "3 eV": 1.8, "5 eV": 4.8}, "colour_CIELAB": {"L*": 38, "a*": -7, "b*": -7, "C*": 10}, "sunlight_absorbed_by_an_opaque_piece_percent": 68, "daylight_through_a_10_nm_film_percent": 83, "absorption_of_a_small_sphere_in_water_um2_per_um3": {"400 to 700 nm": 11, "700 to 1350 nm": 24}, "mean_interband_ε2_from_800_to_2500_nm": 9.5}, "structure": {"cell": {"a": 7.451}, "sites": [["Sm", "2a", 0, 0, 0], ["Mn", "6b", 0, 0.5, 0.5], ["Mn", "8c", 0.25, 0.25, 0.25], ["O", "24g", 0, 0.1742, 0.3062]], "relaxed_in": "r²SCAN+U (U = 1.7 eV on Mn)", "starting_structure": "a calculated one from the Open Quantum Materials Database"}, "ground_state": {"method": "r²SCAN+U", "program": "our DFT code", "energy_above_hull_meV_per_atom": 27, "magnetic_order_without_4f_moments": "ferromagnetic", "kind_of_order_is_decided_in_this_method": false}, "notes_on_the_results": {"notes": ["The mean ε₁ first rises through zero at 1.82 eV, but with an ε₂ of 2.1 that is too damped to count as a plasmon. With such a loss a zero counts only if its width is under a fifth of its energy, and this one's width is 0.64 eV. The mean ε has no plasmon up to 24 eV.", "Up to 8 eV, the mean ε₂ of the transitions between bands has local peaks of 2.1 at 2.4 eV, 3.5 at 3.6 eV and 5.3 at 5.2 eV. It is already over 1 at 0.3 eV, the lowest energy that is looked at, so no onset is given.", "Between 0.5 and 5 eV, a small sphere of it in water absorbs with its most prominent peak at 1.45 eV, where its cross-section for each volume is 37 μm² per μm³ and ε is −2.2 + 3.7i. The sphere's plasmon needs ε₁ near −3.5 and a small ε₂.", "The remaining notes are on the crystal's structure and ground state.", "The Mn ions lie on a symmetry axis and, by a rough count from the net moment, may have their d level partly filled, and no run started from a Jahn–Teller distortion that alternates from ion to ion. So r²SCAN+U could have missed a gap that needs such a distortion, or an order of the orbitals or charges.", "The crystal comes out as a metal with its U, which suits insulators: a U favours moments, and an order of charges or orbitals that would open a gap can be missed."]}, "run_times": {"this_property": ["Our DFT code, r²SCAN+U single point with independent-particle optics (20 atoms, 8×8×8 k-mesh, 110 empty bands, spin-polarised): 24 min on 16 vCPUs (AMD EPYC)."]}}